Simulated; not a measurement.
{"title": "Selective deposition: the packing of a layer of Et₂S [diethyl sulfide] on bare Mo(110)", "series": [{"series": "Selective deposition: a layer of Et₂S [diethyl sulfide] on each surface", "what_changes": "the surface"}, {"series": "Selective deposition: a layer of each inhibitor on bare Mo(110)", "what_changes": "the inhibitor"}], "layer": "a layer of C₂H₅S and C₂H₅ from Et₂S, held by S–Mo bonds", "equation": "Et₂S → C₂H₅S* + C₂H₅*", "notation": "A star marks what is bound to the surface. The bonds to the face that are named or listed are only those of each molecule's largest fragment.", "method": {"slab": "The slab was cut from the bulk crystal, with 4 atomic layers. The lowest 2 are held at the bulk's places. Its pattern was then repeated in a wider cell. For this record DFT relaxed all but the 44 held atoms of the slab's 88 (Mo₈₈), in a periodic cell of 12.96 by 13.34 Å at 117° (1.54 nm²) that is 25 Å high.", "dft": "Plane-wave PAW DFT, with a cutoff of 510 eV (around which the plane waves fade out), a 2×2 mesh of k-points shifted from Γ by 0.5 and 0.5 of a step, Gaussian smearing of 0.2 eV and a dipole correction. Each gas is one molecule in a box, at the same cutoff. Structures were converged on r²SCAN+rVV10's own forces, nearly always to 0.04 eV/Å, and to 0.1 unless a doubt says otherwise, by our optimiser, in which a learned potential only chooses the next point. Each energy is then a single point with a search for lower electronic states, magnetic ones included. The values in optB88-vdW, rev-vdW-DF2 and RPBE are such single points on r²SCAN+rVV10's structures, and not those methods' own minima or saddles. RPBE has no dispersion term, so can put a state that dispersion binds, as it does a large adsorbed molecule, far too high.", "form": "Its form is the product of a first reaction on the clean face: scission of its C–S bond. Our rule on r²SCAN+rVV10's rates picked it as the likeliest to last, of the forms that were calculated.", "search": "Molecules were added one at a time, from 501 starts in all, which the potential PET-MAD (PET-MAD-S 1.6, learned from r²SCAN without spin), with D3(BJ) added, relaxed and ranked. The molecules could change their sites, and evenly spaced starts were tried too. The best were also annealed from 450 K with a second learned potential. At each listed coverage DFT took a few steps from the best few of each search, and relaxed the lowest. A lower packing may exist.", "lower_forms": "In r²SCAN+rVV10, the search for a precursor's reactions on this layer found the layer with a hole 0.15 eV lower. In r²SCAN+rVV10, the search for a molecule's loss from this layer found the cell with 4 molecules 0.04 eV lower. DFT relaxed each such form, in which molecules or protons have moved. The energies below are the lowest forms', but the structures, their other properties and the run times are the first search's. RPBE wasn't run on all those forms, so some energies lack it."}, "known_errors": ["This method's transition states missed our check against measurements: r²SCAN+rVV10 put 18 of 19, mostly of small molecules on silicon and metals, lower against the gas than experiments do, and was off by 0.38 eV on average (76% of their mean size, or 3.7 decades in a rate at 250 °C), and rev-vdW-DF2 by 0.30 eV (59%). A second check judged r²SCAN+rVV10's mean errors by pass marks that we fixed beforehand. Its measurements are mostly of small molecules, and its desorptions mostly of weakly bound ones, near 200 K. The 55 free-energy barriers to desorption from metals were 22% off, mostly too high, which passes, but is no better than guessing one value for all (rev-vdW-DF2 was 30% off, mostly too low, and misses). Without Au and Ag r²SCAN+rVV10's error is 32%, which would miss. The 31 on bare oxides and graphite were 18% off, which passes (rev-vdW-DF2 was 29% off, and misses). The 20 prefactors of desorption were 1.5 decades off, mostly too high, which only just passes, but is no better than guessing one value for all. The 16 free-energy barriers to a first reaction on metals were 26% off, mostly too low, which misses (rev-vdW-DF2 was 26% off, mostly too low, and misses). The 14 free-energy barriers to a layer's decomposition on metals were 51% off, mostly too high, which misses, and is no better than guessing one value for all (rev-vdW-DF2 was 50% off, and misses). The worst was four times too high, in a perfect layer that left its fragments no free site, and 3 more layers gave no value. The 10 chances that a precursor reacts at a collision were 4.2 decades off, too high in 8, which misses, and is no better than guessing one value for all (rev-vdW-DF2 was 4.0 decades off, too high in 8, and misses). About half of those references are our estimates from the dose that saturates a face, whereas the calculation is for its best site. The 12 chances that H₂ or CH₄ reacts at a collision with a metal were 1.6 decades off, too high in 12, which passes (rev-vdW-DF2 was 1.0 decades off, too high in 10, and passes). The 43 full layers' densities were 27% off, which misses. On metals the outcome was right for 42 of 43 molecules that react on heating, and 18 of 27 that leave whole, which misses. Another 5 of its slowest cases hadn't ended. No rate was checked for a precursor of Mo, Ru or Hf, on a native oxide, or for any precursor on a layer.", "Of 30 random early layers that were searched again, twice as hard and from another seed, 28 (nine on conductors) were compared in r²SCAN+rVV10, as the other two had since been given another form. The full layer's count changed in 10 (36%), by one molecule in seven and by two in three, so its density is rough. At the same coverage the mean energy of adding moved by 0.05 eV on average (4% of its mean size), either way. The first molecule's moved by over 0.1 eV in five, and by 0.69 eV (32%) at most.", "Every molecule takes one form, that of the first on the clean face, and counts only if it lies about as close to the face as that. Later reactions, such as further bonds to the face or cross-links, are left out, as are the barriers to adding each molecule. The cell holds a whole number of molecules, so the density comes in steps of 0.65 per nm². A real layer has disorder and gaps that so small a cell can't show.", "Energies are electronic ones, extrapolated to no smearing, with no zero-point, thermal or entropy terms and no spin–orbit coupling. They hold for this slab and coverage, and the slab's size wasn't varied for this case.", "These are calculated steps on ideal slabs, and no forecast of whether or where a film grows, even where the methods agree. A rule that we built on such steps called 22 of 50 published cases of selective deposition rightly (44%), where always saying “no selectivity” gets 25."], "coverages": {"about": "An energy of adding is the equation's, for each molecule that was added since the row before, and is negative where that is favourable. Heights are those of each molecule's top atom above the clean face's four highest heavy atoms. The hidden share and the widest opening (a circle's diameter) are of the molecules' van der Waals spheres, seen from straight above. The spacing is the mean distance to the nearest molecule's foot. Charges are Bader's, for each molecule's largest fragment. All but the energies are r²SCAN+rVV10's.", "in_order": [{"molecules": 0, "per_nm2": 0.0, "dipole_e_Å": 0.1, "work_function_eV": 4.76}, {"molecules": 1, "per_nm2": 0.7, "energy_of_adding_eV": {"r²SCAN+rVV10": -3.91, "rev-vdW-DF2": -3.54, "optB88-vdW": -3.4, "RPBE": -2.16}, "bonds_to_the_face": {"S–Mo": {"for_each_molecule": 3.0, "mean_Å": 2.42}}, "heights_Å": [5.1], "spacing_Å": 13.0, "hidden_share": 0.24, "widest_opening_Å": 8.1, "charge_e": -0.6, "dipole_e_Å": 0.88, "work_function_eV": 3.83}, {"molecules": 2, "per_nm2": 1.3, "bonds_to_the_face": {"S–Mo": {"for_each_molecule": 3.0, "mean_Å": 2.44}}, "heights_Å": [4.9, 4.9], "spacing_Å": 5.9, "hidden_share": 0.49, "widest_opening_Å": 4.6, "charge_e": -0.65, "dipole_e_Å": 1.4, "work_function_eV": 3.21}, {"molecules": 3, "per_nm2": 2.0, "bonds_to_the_face": {"S–Mo": {"for_each_molecule": 3.0, "mean_Å": 2.45}}, "heights_Å": [4.9, 5.0, 5.0], "spacing_Å": 3.9, "hidden_share": 0.72, "widest_opening_Å": 3.6, "charge_e": -0.66, "dipole_e_Å": 1.71, "work_function_eV": 2.83}, {"molecules": 4, "per_nm2": 2.6, "is": "the full layer", "bonds_to_the_face": {"S–Mo": {"for_each_molecule": 3.0, "mean_Å": 2.44}}, "heights_Å": [5.0, 5.1, 5.4, 5.5], "spacing_Å": 5.1, "hidden_share": 0.88, "widest_opening_Å": 1.2, "charge_e": -0.67, "dipole_e_Å": 1.87, "work_function_eV": 2.65}, {"molecules": 5, "per_nm2": 3.3, "is": "one more than the full layer", "bonds_to_the_face": {"S–Mo": {"for_each_molecule": 3.0, "mean_Å": 2.46}}, "heights_Å": [5.0, 5.1, 5.3, 5.4, 5.5], "spacing_Å": 3.7, "hidden_share": 0.97, "widest_opening_Å": 0.5, "charge_e": -0.62, "dipole_e_Å": 2.03, "work_function_eV": 2.45}]}, "full_layer": {"criterion": "By our own criterion the layer is full once further molecules would each gain over 2.1 eV less than the first, on average. That includes 0.2 eV, as its first molecule lies deeper than in the separate calculation on the clean face. The rest is, roughly and within bounds of our own, how much more weakly a molecule could bind and still be taken up and stay at 200 °C.", "molecules": 4, "per_nm2": 2.6, "count_by_each_method_among_the_listed_coverages": {"r²SCAN+rVV10": 4, "rev-vdW-DF2": 4, "optB88-vdW": 4, "RPBE": 4}}, "values": [{"quantity": "the energy of adding the first molecule", "eV": {"r²SCAN+rVV10": -3.91, "rev-vdW-DF2": -3.54, "optB88-vdW": -3.4, "RPBE": -2.16}, "agreement": "The slab's 3 methods with dispersion agree on the sign, and span 0.51 eV, or 13% of r²SCAN+rVV10's value. RPBE, without dispersion, has the same sign as r²SCAN+rVV10."}, {"quantity": "the mean energy of adding a molecule, up to the full layer", "eV": {"r²SCAN+rVV10": -3.5, "rev-vdW-DF2": -3.17, "optB88-vdW": -3.11, "RPBE": -1.59}, "agreement": "The slab's 3 methods with dispersion agree on the sign, and span 0.39 eV, or 11% of r²SCAN+rVV10's value. RPBE, without dispersion, has the same sign as r²SCAN+rVV10."}], "notes": ["On a 3×3 mesh of k-points, r²SCAN+rVV10 moves the first molecule's energy by +0.01 eV (0%).", "On a 3×3 mesh of k-points, r²SCAN+rVV10 moves the full layer's mean energy by +0.00 eV (0%)."], "structure": {"about": "The full layer as r²SCAN+rVV10 relaxed it, in Å, without the hydrogens on carbon. The vacuum lies along +z.", "cell_in_the_plane": [[12.96, 0.0], [-6.1, 11.86]], "molecules": ["C 1.11 11.21 16.54; C 0.49 9.87 16.23; S 0.34 9.59 14.39; C 4.77 9.69 14.41; C 3.91 8.77 15.26", "C 0.25 -1.20 16.94; C 1.53 -0.78 16.25; S 1.34 -0.75 14.40; C -0.20 4.35 14.45; C 0.53 5.05 15.61", "C 4.26 5.24 17.07; C 5.48 5.43 16.19; S 5.02 5.28 14.38; C -3.07 7.93 14.48; C -4.00 7.02 15.25", "C 10.19 1.63 16.66; C 9.07 2.55 16.22; S 9.20 2.85 14.38; C 3.08 1.94 14.69; C 4.28 1.42 15.48"], "atoms_of_the_face_that_they_are_bonded_to": "Mo 6.15 6.51 12.61; Mo 4.21 11.30 12.63; Mo 3.82 8.64 12.66; Mo 3.41 5.89 12.60; Mo 7.97 1.57 12.66; Mo 1.55 10.83 12.66; Mo 1.08 8.09 12.60; Mo 0.76 5.40 12.65; Mo 5.72 3.79 12.60; Mo -1.14 10.27 12.59; Mo -1.58 7.53 12.59; Mo -1.85 4.87 12.62; Mo 3.06 3.18 12.62; Mo 2.67 0.63 12.80; Mo -3.78 9.71 12.70; Mo 8.79 7.02 12.70; Mo 8.44 4.29 12.57; Mo 0.30 2.74 12.60; Mo 0.01 0.07 12.57; Mo 6.42 9.16 12.64; Mo 10.65 2.08 12.60"}, "run_times": ["search for a layer's packing with the learned potential PET-MAD and D3(BJ), 6 runs (103 to 178 atoms): 151 to 619 s each on 32 vCPUs (AMD EPYC).", "r²SCAN+rVV10 relaxation, with the learned potential PET-MAD choosing the steps, 3 runs (88 to 133 atoms): 90 to 765 s each on 16 vCPUs (AMD EPYC, Intel Xeon).", "r²SCAN+rVV10 single point, with a search for lower electronic states, 9 runs (88 to 163 atoms): 691 to 1,168 s each on 16 vCPUs (AMD EPYC).", "anneals by molecular dynamics, and relaxations with a learned potential, and not DFT, 5 runs (103 to 163 atoms): 113 to 192 s each on one shared H100.", "r²SCAN+rVV10 start of a relaxation, with the learned potential PET-MAD choosing the steps, 25 runs (103 to 163 atoms): 145 to 1,058 s each on 16 vCPUs (AMD EPYC, Intel Xeon).", "r²SCAN+rVV10 relaxation of a molecule in the DFT code, with the learned potential PET-MAD choosing the steps (15 atoms): 83 s on 8 vCPUs (Intel Xeon).", "r²SCAN+rVV10 single point of a molecule in the DFT code, with a search for lower electronic states (15 atoms): 63 s on 8 vCPUs (Intel Xeon).", "search for a layer's weakest molecule with the learned potential PET-MAD and D3(BJ) (148 atoms): 51 s on 16 vCPUs (Intel Xeon).", "rev-vdW-DF2 single point, with a search for lower electronic states, 7 runs (88 to 163 atoms): 344 to 509 s each on 16 vCPUs (AMD EPYC).", "optB88-vdW single point, with a search for lower electronic states, 7 runs (88 to 163 atoms): 413 to 1,788 s each on 16 vCPUs (AMD EPYC, Intel Xeon).", "RPBE single point, with a search for lower electronic states, 7 runs (88 to 163 atoms): 386 to 1,336 s each on 16 vCPUs (AMD EPYC, Intel Xeon).", "rev-vdW-DF2 single point of a molecule in the DFT code, with a search for lower electronic states (15 atoms): 48 s on 8 vCPUs (Intel Xeon).", "optB88-vdW single point of a molecule in the DFT code, with a search for lower electronic states (15 atoms): 49 s on 8 vCPUs (Intel Xeon).", "RPBE single point of a molecule in the DFT code, with a search for lower electronic states (15 atoms): 26 s on 8 vCPUs (Intel Xeon).", "r²SCAN+rVV10 single point, with a search for lower electronic states, 2 runs (103 to 148 atoms): 482 to 2,452 s each on 32 vCPUs (AMD EPYC, Intel Xeon)."]}